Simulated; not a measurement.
{"formula": "FrHS2O6F2", "space_group": "C2/c", "property": "point defect", "of": {"defect": "O vacancy", "site_is_one_of": [["O", "8f", 0.0781, 0.2177, 0.6483], ["O", "8f", 0.2197, 0.3847, 0.6301], ["O", "8f", 0.227, 0.1649, 0.0797]]}, "method": {"name": "r²SCAN supercell at one k-point, searched from several starting structures in PBEsol, corrected for its size, and set against HSE06's band edges", "program": "VASP 6.6.1, with our DFT code for the band edges and the permittivity, and pydefect 0.10.1 for the correction", "known_error": "Seven anion vacancies' levels were 0.6 eV from measured ones on average; formation energies were 0.5 eV off for Schottky and Frenkel pairs, nearly all in halides, and a like calculation of neutral oxygen vacancies was 0.8 eV off."}, "notes": ["The band edges are HSE06's, by our DFT code, 7.6 eV apart. Aligned by the mean electrostatic potential, HSE06's valence-band top lies 0.84 eV below r²SCAN's, and its conduction-band bottom 0.31 eV above r²SCAN's, whose gap is 6.42 eV with the supercell's settings. These values leave out spin–orbit coupling, which narrows the ground state's gap by 0.02 eV. Unless it is said below, a deep level stays put while those edges move, so its depth changes by that edge's shift.", "The remaining notes are on the crystal's structure and ground state.", "Nearly all the compounds of Fr from which the hull is built are copies of like elements' compounds, so a missing competing phase is likelier than usual.", "The gap in r²SCAN is typically 20 to 30% too narrow, by our tests."], "caution": "Some of these results are doubtful; see the notes after them.", "values": {"stable_charges": null, "transition_levels": null, "formation_energy_with_fermi_level_at_valence_band_top_eV": null, "formation_energy_with_fermi_level_in_mid_gap_eV": null}, "structure": {"cell": {"a": 13.908, "b": 7.782, "c": 9.627, "beta": 129.74}, "sites": [["Fr", "4e", 0, 0.1163, 0.25], ["H", "4c", 0.25, 0.25, 0], ["S", "8f", 0.1719, 0.3477, 0.7211], ["O", "8f", 0.0781, 0.2177, 0.6483], ["O", "8f", 0.2197, 0.3847, 0.6301], ["O", "8f", 0.227, 0.1649, 0.0797], ["F", "8f", 0.1043, 0.4803, 0.2053]], "relaxed_in": "r²SCAN", "starting_structure": "a guess, made by putting other elements into another crystal's structure, with its cell estimated from like compounds, by learned potentials and a fit to DFT's volumes"}, "ground_state": {"method": "r²SCAN", "program": "our DFT code", "energy_above_hull_meV_per_atom": 0, "magnetic_order": "none"}, "notes_on_the_results": {"notes": ["By its imaginary polar vibration the perfect crystal would distort at 0 K, and these numbers are for the undistorted form.", "Charges from +2 to −2 were calculated, in a supercell of 72 atoms whose images lie 9.6 Å apart. There, at one mean-value k-point, away from Γ, VASP relaxed eleven defect structures with PBEsol, and then, with r²SCAN, the best at each charge that the defect held. A relaxation stops, often at its first step in the second functional, once it is predicted to gain under 4 meV more in the first or 8 meV in the second, and that gain is counted. One that runs out of steps may have up to 50 meV left. The size correction (after Kumagai and Oba) uses a static permittivity taken as 4 to over 200 by axis. In our DFT code's perturbation theory with r²SCAN a polar vibration is imaginary, at 298i cm⁻¹, so the crystal has no static permittivity of its own, and that vibration is taken as real and very soft.", "In our DFT code's perturbation theory with r²SCAN a polar vibration at Γ is imaginary, at 298i cm⁻¹, so the crystal would distort, unless zero-point motion or heat holds it. The numbers below are for its undistorted form, and may include some of that distortion's gain. Any correction for the cell's size uses a stand-in for its permittivity. So they are printed only as calculated, and, whatever is said below, none counts as a value.", "The defect's levels aren't settled, since at a charge of −2 the whole cell rearranged. Started from the same rearrangement, the perfect supercell gains nothing that matters in PBEsol, so the rearrangement is the defect's own, and reaches too far for this cell.", "The study goes on without counting those runs of the defect, so none of the numbers below is settled. That leaves no calculated state at a charge of −2, though one there may be stable. It may lie far lower, so any formation energy below may be far too high, and any charge beyond those that were calculated is a guess. As the Fermi level rises through the gap, the defect's charge goes from +2 to 0, then −1. (+2/0) lies 1.94 eV above the valence-band top and 5.63 eV below the conduction-band bottom. It takes more than one electron at once (negative U), and there the charge +1 lies 0.46 eV higher. (0/−1) lies 5.83 eV above the valence-band top and 1.73 eV below the conduction-band bottom.", "At a charge of +2, one O atom nearby moves 2.0 Å, into the empty site (so that the vacancy is then on that atom's site), and then has 1 S at 1.40 Å, while one other O atom moves 1.5 Å towards the site. At a charge of 0, its nearest S (at first 1.43 Å away) moves about 0.15 Å inwards. At a charge of −1, with one unpaired electron and 75% of the atoms' spin on one S and one O, its nearest S (at first 1.43 Å away) moves about 0.5 Å inwards.", "Formation energy, not settled: 0.40 eV with the Fermi level in mid-gap (−3.48 eV at the valence-band top and −1.33 eV at the conduction-band bottom), under the conditions of growth that favour the defect most, with a chemical potential, counted from the element at 0 K, of −1.72 eV for O, in equilibrium with elemental S, solid FrSO₃F (structure by analogy) and solid HF from our own calculations. Under the conditions that favour it least, it costs 0.62 eV more. Where the energy is below zero, the defect would form until it had moved the Fermi level.", "At a charge of +2 the defect can capture an electron from the conduction-band bottom, which frees 5.16 eV. Its luminescence isn't settled, since its levels aren't, so these numbers are only for information. The atoms then move, by 10.9 amu^½ Å in mass-weighted distance, and give 4.64 eV to phonons, so the emission peaks at 0.53 eV. Of that relaxation, 0.91 eV is the correction for the cell's size, mostly for the ions' polarisation beyond it. The motion and its forces are only those within the cell. By the forces that set off that motion, the phonons' mean energy is 44 meV, and so the Huang–Rhys factor is 106. That makes the band 1.06 eV wide at half its height in the cold, and 1.28 eV at 300 K. The two states' parabolas cross 0.01 eV up, which is the classical barrier to capture without light. Any error in HSE06's gap passes into these energies. This capture is at the level (+2/+1), 2.40 eV above the valence-band top and 5.16 eV below the conduction-band bottom. That isn't among the levels above, since the state at a charge of +1 misses being stable by 0.46 eV where it comes nearest. In that state, with one unpaired electron and 75% of the atoms' spin on one S and two O, one O atom nearby moves 1.3 Å, to lie between two empty sites, and then has 1 S at 1.43 Å, while one other O atom moves 0.9 Å towards the site.", "At a charge of −2 at least one starting structure didn't settle, or rearranged the whole cell, and is left out. It didn't settle on every site, so a lower one may have been missed.", "These further numbers aren't settled. A state at a charge of −2 isn't counted, since the whole cell rearranged. If it is counted, then by r²SCAN's own states, at +2, +1, 0, −1 and −2, (0/−2) lies 2.00 eV below the conduction-band bottom.", "At a charge of +2 the vacancy has moved from the site that is named to a neighbouring one, which may be of another kind. Only the nearest neighbours are listed, so longer bonds may be left out."]}, "run_times": {"this_property": ["Our DFT code, r²SCAN single point (24 atoms, 3×3×3 k-mesh): 32 s on 4 vCPUs (Intel Xeon).", "Our DFT code, HSE06 single point with band energies (24 atoms, 16 k-points, bands at 2 k-points): 2.5 min on 32 vCPUs (Intel Xeon).", "Our DFT code, r²SCAN single point with band energies (24 atoms, 45 k-points, bands at 4 k-points): 82 s on 4 vCPUs (Intel Xeon).", "Our DFT code, r²SCAN DFPT Γ-point phonons, permittivity and Born charges with their ground state (24 atoms, 3×3×3 k-mesh): 13 min on 16 vCPUs (Intel Xeon).", "pydefect, finite-size charge corrections, 14 runs: 5 to 10 s each on 4 vCPUs, summing to 94 s.", "Its runs, timed or not, include those on the perfect crystal, and any on an element, but not those behind its hull of competing phases."]}}